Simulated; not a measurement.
{"formula": "BaAg3Al5", "space_group": "Cmcm", "property": "plasma frequency and Fermi velocity", "method": {"name": "r²SCAN", "program": "The DFT code and BoltzTraP2 26.3.1", "known_error": "In our tests on 28 metals, its plasma frequencies missed the measured ones by 13% in the median and were mostly too high, most of all in the magnets Fe and FeSn, at 1.7 and 2.6 times the measured."}, "notes": ["BoltzTraP2 interpolated the bands from 258 irreducible k-points. The sums over the Fermi surface are at 300 K, without spin–orbit coupling. The plasma frequency is Drude's, unscreened. All electrons are taken to have one mean free path λ, which isn't calculated. Correlations that make electrons heavier are left out."], "values": {"plasma_frequency_eV": 3.92, "rms_fermi_velocity_1e5_m_per_s": 6.24, "resistivity_times_mean_free_path_1e-16_ohm_m2": 21.1, "lowest_plasma_frequency_eV": 3.16, "highest_plasma_frequency_eV": 4.93, "resistivity_times_mean_free_path_along_best_axis_1e-16_ohm_m2": 14.0, "resistivity_times_mean_free_path_along_worst_axis_1e-16_ohm_m2": 31.3}, "structure": {"cell": {"a": 4.261, "b": 13.243, "c": 13.329}, "sites": [["Ba", "4c", 0, 0.162, 0.25], ["Ag", "4c", 0, 0.8772, 0.25], ["Ag", "8f", 0, 0.3861, 0.5425], ["Al", "4a", 0, 0, 0], ["Al", "8f", 0, 0.193, 0.5641], ["Al", "8f", 0, 0.4426, 0.1499]], "relaxed_in": "r²SCAN", "starting_structure": "a calculated one from the Alexandria database"}, "ground_state": {"method": "r²SCAN", "program": "dft", "energy_above_hull_meV_per_atom": 14, "magnetic_order": "none"}, "notes_on_the_results": {"notes": ["The plasma frequency is 4.93 eV along a, 3.44 along c and 3.16 along b, with a root mean square of 3.92. On their own k-mesh, these sums have 0.32 states per eV and atom at the Fermi level.", "The resistivity times λ is 14.0 × 10⁻¹⁶ Ω m² along a, 25.8 along c and 31.3 along b, with a harmonic mean of 21.1."]}, "run_times": {"this_property": ["r²SCAN single point with band energies, 5 runs (18 atoms, 108 k-points): from 12 s (bands at 50 k-points) to 29 s (bands at 320 k-points) on 16 vCPUs (AMD EPYC), summing to 1.7 min.", "BoltzTraP2, band interpolation and Boltzmann transport, 3 runs (18 atoms): from 3 s (8 bands, 50 irreducible k-points) to 5 s (9 bands, 258 irreducible k-points) on 4 vCPUs (AMD EPYC), summing to 12 s.", "Together these used 28 vCPU-minutes."]}}